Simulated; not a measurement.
{"material": "amorphous Si₂N₂O", "defect": "H in place of N", "method": "These results are calculated by density functional theory, in the hybrid HSE06 unless a key names another functional. The film is modelled by 6 periodic cells, with no surface, which were chosen from 32 for a low energy, a wide gap and few dangling bonds. First the learned potential PET-MAD-S 1.6 quenched 1 from the melt at about 60 K/ps, with springs to keep hot anions from pairing; learned NEP potentials quenched 5 from the melt at about 4 K/ps and a chosen density, with springs against gas molecules, and the learned PET-MAD-S 1.6 annealed those. r²SCAN then aged each by keeping whichever of over 100 local disturbances lowered it, and r²SCAN+rVV10 relaxed it to zero stress. Plain r²SCAN then relaxed its atoms once more. Each site is a random N atom of a cell. The film only relaxes about the defect, and isn't melted or annealed with it, so an impurity that was there during growth may be bonded otherwise. Our plane-wave PAW DFT code relaxed each charge at fixed volume and spin, first in r²SCAN (500 eV) from distorted starts and from the neighbouring charges' structures, and then in HSE06 (450 eV) from the best of those, at the k-point (¼, ¼, ¼), with Γ too for the band edges. Spin–orbit coupling and zero-point motion are left out. Charged cells have Kumagai and Oba's correction, and vertical levels that of Gake et al., both in our own code, with the film's dielectric constants from perturbation theory in r²SCAN, at Γ in one to three of its cells.", "known_error": "In our tests, mostly on vacancies, H and main-group guests in oxides and nitrides, a site's thermodynamic level in HSE06 moved by 0.05 eV in VASP at the same structures (root mean square), by 0.2 in a cell four times as large, and by 0.2 with 60% more starts, which moved a mean of six sites by 0.1. Most hardly moved, and a few by 1 eV or more. Those starts moved HSE06's vertical levels by 0.4 eV, and formation energies in both HSE06 and r²SCAN by 0.2, apart from two sites in Si₃N₄. Where we compared them, HSE06's gaps of such cells lay from about 1.5 eV under measured ones (SiO₂ and AlN) to about 1 over (Nb₂O₅), so whether a level near an edge is in a real film's gap isn't settled.", "check_against_measurements": "We found no measured level of an identified defect in an amorphous nitride. In HSE06, eleven vertical levels in amorphous oxides were 0.9 eV from measured absorption, photoemission and detrapping energies (root mean square), which misses our bar of 0.6, though an absorption also has the attraction that these leave out. The error in a change was 1.2 eV, against 2.1 for predicting none. HSE06's thermodynamic levels in two silicate glasses failed against redox potentials in melts: under 80% of pairs were in order, and changes were worse than predicting none. A melt compensates each charge and these cells don't, and the errors follow the defect's charge, by about 1 eV for each unit.", "warnings": ["Some of these results are doubtful; see the notes after them."], "definitions": "A level is the Fermi level at which two relaxed charges are equal in energy, whatever barrier lies between them. A vertical level keeps the atoms of its first charge, and has no attraction between electron and hole. Each method's edges are its own highest filled and lowest empty levels of the same cell with nothing added. They can be tail states, and they and the film's own traps can lie on the miscoordinated atoms that a fast quench leaves. U is the level at which a charge gains an electron less that at which it loses one. It is given only at sites where every carrier is on or beside the defect, so its mean needn't be the difference of the mean levels. A carrier counts as spread if under about half of it lies in a sphere of 15 atoms' volume. So small a cell can't hold a shallow, hydrogen-like state. A state with no unpaired electron is spin-restricted. Each method has its own state of each charge, which is the lowest that it found, except that one with a spread carrier has to be 0.7 eV lower to count, and one with a carrier trapped elsewhere 0.5 eV. Charges that weren't tried can be lower, as the film itself can trap further carriers. A bond is any contact within 0.45 Å of the covalent radii's sum that no third atom bridges at over 80°. Formation energies have the Fermi level at the method's own valence edge, and exchange atoms with H₂ molecules and N₂ molecules. They leave out what the glass itself gained, where undoing the defect shows a gain. An atom's spin or share is that in its Voronoi cell.", "charges_tried": ["+2", "+1", "0", "−1"], "site": "5 of 6", "place_angstrom": [6.63, 4.73, 0.22], "bonds_of_the_N_that_was_there_in_r2scan": "Si at 1.64, Si at 1.65 Å", "the_host_cells_atoms_by_number_of_bonds_in_r2scan": {"N": {"2": 1, "3": 41, "4": 2}, "O": {"2": 22}, "Si": {"4": 43, "5": 1}}, "structure_before_relaxing_made_from_the_r2scan_host": {"lattice_angstrom": [[11.337, 0.254, -0.166], [0.25, 10.984, -0.148], [-0.163, -0.148, 10.613]], "positions_angstrom": {"N1": [8.77, 9.13, 2.86], "N2": [8.17, 6.69, 4.06], "N3": [2.21, 6.44, 2.21], "N4": [10.74, 3.15, 1.56], "N5": [10.92, 9.67, 0.27], "N6": [0.51, 2.91, 10.1], "N7": [9.17, 7.46, 9.51], "N8": [11.46, 5.09, 3.51], "N9": [9.17, 4.62, 10.14], "N10": [5.64, 9.97, 2.73], "N11": [2.77, 4.83, 10.33], "N12": [8.68, 7.69, 6.68], "N13": [3.48, 1.18, 2.65], "N14": [6.34, 8.63, 5.38], "N15": [10.79, 10.63, 2.88], "N16": [7.32, 0.22, 6.13], "N17": [9.13, 4.55, 5.44], "N18": [8.39, 0.29, 0.86], "N19": [7.36, 4.24, 8.06], "N20": [2.13, 9.41, 2.17], "N21": [6.39, 2.25, 1.66], "N22": [3.69, 10.61, 0.24], "N23": [2.83, 3.4, 8.26], "N24": [6.66, 5.74, 5.85], "N25": [4.66, 9.15, 8.93], "N26": [-0.02, 8.02, 7.86], "N27": [7.24, 9.33, 8.19], "N28": [7.6, 2.59, 5.81], "N29": [10.2, 1.32, 5.37], "N30": [10.31, 1.21, 9.96], "N31": [4.44, 4.2, 2.03], "N32": [9.78, 2.94, 7.61], "N33": [3.45, 2.3, 0.21], "N34": [5.73, 0.41, 10.11], "N35": [-0.3, 5.66, 1.09], "N36": [4.19, 8.08, 0.94], "N37": [4.15, 10.43, 4.59], "N38": [1.0, 0.55, 1.45], "N39": [5.65, 1.64, 4.31], "N40": [7.08, 4.03, 3.27], "N41": [8.21, 1.09, 3.54], "N42": [3.41, 0.74, 8.56], "N43": [2.04, 3.66, 2.07], "O44": [8.64, 6.83, 1.38], "O45": [0.62, 1.98, 3.82], "O46": [2.84, 9.79, 6.75], "O47": [6.75, 6.8, 8.35], "O48": [4.02, 7.91, 3.65], "O49": [6.67, 9.06, 0.22], "O50": [5.06, 2.29, 6.97], "O51": [0.52, 1.46, 7.72], "O52": [2.27, 8.54, 9.3], "O53": [2.73, 1.44, 6.12], "O54": [5.36, 10.58, 6.89], "O55": [0.43, 7.13, 10.02], "O56": [11.25, 7.84, 2.88], "O57": [0.29, 3.57, 5.98], "O58": [11.05, 6.5, 5.73], "O59": [10.46, 8.98, 5.14], "O60": [1.41, 10.69, 4.75], "O61": [4.72, 5.31, 7.98], "O62": [9.66, 9.9, 8.8], "O63": [2.25, 6.2, 8.05], "O64": [7.69, 2.3, 9.94], "O65": [6.42, 7.59, 2.35], "Si66": [3.5, 2.73, 1.89], "Si67": [10.39, 7.86, 6.36], "Si68": [8.01, 7.57, 2.63], "Si69": [0.58, 3.35, 2.93], "Si70": [7.11, 1.43, 0.35], "Si71": [10.76, 5.04, 5.11], "Si72": [2.3, 3.22, 9.9], "Si73": [8.93, 10.81, 2.35], "Si74": [6.29, 5.47, 7.53], "Si75": [9.74, 10.73, 10.17], "Si76": [7.59, 3.95, 9.79], "Si77": [2.58, -0.01, 1.77], "Si78": [4.69, 0.44, 3.59], "Si79": [3.08, 7.94, 2.29], "Si80": [6.16, 4.05, 1.64], "Si81": [10.33, 8.99, 3.55], "Si82": [6.17, 1.63, 5.98], "Si83": [8.44, 3.68, 6.85], "Si84": [0.15, 1.75, 0.7], "Si85": [1.32, 7.36, 8.69], "Si86": [10.75, 4.36, 0.34], "Si87": [8.49, 1.17, 5.27], "Si88": [0.49, 6.15, 2.53], "Si89": [9.52, 6.41, 0.11], "Si90": [6.78, 9.85, 6.6], "Si91": [10.94, 2.48, 6.42], "Si92": [6.19, 9.74, 9.46], "Si93": [2.82, 10.85, 5.51], "Si94": [10.83, 2.22, 8.73], "Si95": [7.42, 7.27, 5.51], "Si96": [6.92, 2.29, 3.3], "Si97": [4.01, 0.77, 10.15], "Si98": [7.69, 5.04, 4.53], "Si99": [-0.05, 0.58, 4.32], "Si100": [3.54, 8.89, 10.19], "Si101": [3.5, 2.04, 7.45], "Si102": [8.02, 7.8, 8.29], "Si103": [5.09, 9.05, 4.19], "Si104": [0.59, 9.96, 1.65], "Si105": [10.56, 8.5, 9.36], "Si106": [3.0, 5.06, 1.48], "Si107": [4.04, 10.19, 7.76], "Si108": [3.27, 5.05, 8.63], "Si109": [5.71, 8.76, 1.49], "H110": [6.63, 4.73, 0.22]}}, "gap_in_hse06_ev": 4.71, "gap_in_r2scan_ev": 3.81, "levels": [{"charges": "+2/+1", "above_valence_edge_in_hse06_ev": 1.63, "below_conduction_edge_in_hse06_ev": 3.08, "above_valence_edge_in_r2scan_ev": 0.9, "notes_on_hse06": ["Here the spin changes on the atoms beside the H, and hardly on the H itself."]}, {"charges": "+1/0", "above_valence_edge_in_hse06_ev": 2.42, "below_conduction_edge_in_hse06_ev": 2.3, "above_valence_edge_in_r2scan_ev": 1.9, "notes_on_hse06": ["Here the spin changes on the atoms beside the H, and hardly on the H itself."]}, {"charges": "0/−1", "above_valence_edge_in_hse06_ev": 3.44, "below_conduction_edge_in_hse06_ev": 1.27, "above_valence_edge_in_r2scan_ev": 2.72, "notes_on_hse06": ["Here a carrier lies mainly on the film's atoms beyond the defect's first neighbours at charge −1, in a trap that the film has anyway or that the defect made."]}], "vertical_levels": [{"from_charge": "+1", "to_charge": "+2", "above_valence_edge_in_hse06_ev": -0.3, "below_conduction_edge_in_hse06_ev": 5.01, "notes_on_hse06": ["Here it lies within the valence band."]}, {"from_charge": "+1", "to_charge": "0", "above_valence_edge_in_hse06_ev": 3.5, "below_conduction_edge_in_hse06_ev": 1.21}, {"from_charge": "0", "to_charge": "+1", "above_valence_edge_in_hse06_ev": 1.27, "below_conduction_edge_in_hse06_ev": 3.44}], "u_by_charge_in_hse06_ev": {"+1": 0.78}, "states_in_hse06": [{"charge": "+2", "unpaired_electrons": 0, "lowest_of_the_charges_tried_at_fermi_levels": "below 1.63 eV", "formation_energy_in_hse06_ev": -1.32, "formation_energy_in_r2scan_ev": 0.18, "correction_included_in_hse06_ev": 0.88, "bonds_of_the_added_H": "Si at 1.47 Å", "unpaired_electrons_tried_in_either_method": [0], "starts": {"HSE06": 1, "r²SCAN": 8}, "largest_force_ev_per_angstrom": 0.01, "relaxed_positions_of_atoms_that_moved_over_0.15_angstrom": {"N19": [7.42, 4.23, 7.88], "N32": [9.63, 2.94, 7.78], "O44": [8.57, 6.71, 1.33], "O57": [0.18, 3.6, 6.09], "Si76": [8.35, 3.58, 9.11], "Si80": [6.12, 4.07, 1.85], "Si83": [8.4, 3.67, 6.61], "H110": [6.63, 4.96, 0.8]}}, {"charge": "+1", "unpaired_electrons": 1, "carriers": "on or beside the defect", "lowest_of_the_charges_tried_at_fermi_levels": "above 1.63 eV and below 2.42 eV", "formation_energy_in_hse06_ev": 0.31, "formation_energy_in_r2scan_ev": 1.08, "correction_included_in_hse06_ev": 0.22, "bonds_of_the_added_H": "Si at 1.49 Å", "atoms_with_most_spin": [{"atom": "Si80", "spin": 0.55, "from_the_added_atom_angstrom": 2.4, "bonds": "N at 1.74, N at 1.77, N at 1.81 Å"}, {"atom": "H110", "spin": 0.13}], "unpaired_electrons_tried_in_either_method": [1], "starts": {"HSE06": 1, "r²SCAN": 14}, "largest_force_ev_per_angstrom": 0.009, "relaxed_positions_of_atoms_that_moved_over_0.15_angstrom": {"N40": [7.05, 4.0, 3.44], "Si76": [7.68, 3.94, 9.6], "Si80": [6.12, 4.1, 1.94], "H110": [6.74, 4.78, -0.3]}}, {"charge": "0", "unpaired_electrons": 0, "carriers": "on or beside the defect", "lowest_of_the_charges_tried_at_fermi_levels": "above 2.42 eV and below 3.44 eV", "formation_energy_in_hse06_ev": 2.73, "formation_energy_in_r2scan_ev": 2.98, "bonds_of_the_added_H": "Si at 1.45 Å", "other_minima": [{"uncorrected_energy_over_this_in_hse06_ev": 0.7, "unpaired_electrons": 2, "carriers": "some trapped elsewhere in the film"}], "unpaired_electrons_tried_in_either_method": [0, 2], "starts": {"HSE06": 2, "r²SCAN": 21}, "largest_force_ev_per_angstrom": 0.021, "relaxed_positions_of_atoms_that_moved_over_0.15_angstrom": {"N19": [7.42, 4.24, 7.91], "N31": [4.38, 4.17, 2.17], "N40": [7.04, 3.96, 3.48], "O64": [7.57, 2.43, 9.99], "Si76": [7.64, 4.01, 9.59], "Si80": [6.18, 4.26, 1.86], "H110": [6.71, 4.96, -0.51]}}, {"charge": "−1", "unpaired_electrons": 1, "carriers": "some trapped elsewhere in the film", "lowest_of_the_charges_tried_at_fermi_levels": "above 3.44 eV", "formation_energy_in_hse06_ev": 6.17, "formation_energy_in_r2scan_ev": 5.7, "correction_included_in_hse06_ev": 0.3, "bonds_of_the_added_H": "Si at 1.46 Å", "atoms_with_most_spin": [{"atom": "Si86", "spin": 0.52, "from_the_added_atom_angstrom": 4.3, "bonds": "N at 1.72, N at 1.73, N at 1.73 Å"}, {"atom": "N6", "spin": 0.12, "from_the_added_atom_angstrom": 5.4, "bonds": "Si at 1.69, Si at 1.73, Si at 1.75 Å"}], "other_minima": [{"uncorrected_energy_over_this_in_hse06_ev": 0.55, "unpaired_electrons": 1}], "unpaired_electrons_tried_in_either_method": [1], "starts": {"HSE06": 2, "r²SCAN": 22}, "largest_force_ev_per_angstrom": 0.031, "relaxed_positions_of_atoms_that_moved_over_0.15_angstrom": {"N6": [0.91, 2.5, 9.98], "N9": [8.62, 4.77, 10.41], "N31": [4.39, 4.22, 2.18], "N33": [3.7, 2.33, 0.26], "N35": [-0.56, 5.64, 1.07], "N40": [7.05, 3.98, 3.47], "O44": [8.5, 7.14, 1.34], "O64": [7.55, 2.36, 9.94], "O65": [6.34, 7.67, 2.49], "Si72": [2.48, 3.12, 9.9], "Si76": [7.36, 3.95, 9.61], "Si80": [6.18, 4.3, 1.84], "Si86": [10.32, 4.33, 0.31], "Si88": [0.38, 6.14, 2.43], "Si89": [9.32, 6.5, 0.15], "Si94": [11.0, 2.23, 8.71], "H110": [6.15, 4.53, -0.71]}}], "notes_on_the_results": {"warnings": ["In Si₃N₄, in both HSE06 and r²SCAN, a longer search lowered a few sites of defects in place of N by 2 eV or more, as the network rebonded about them, so these formation energies are the least settled."]}}